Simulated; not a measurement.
{"formula": "HfSi2", "space_group": "Cmcm", "property": "dilute substitutional solute", "of": {"solute": "Sb"}, "method": {"name": "r²SCAN supercell, relaxed in a fixed cell and corrected for its strain", "program": "dft", "known_error": "In pure non-magnetic metals, plain r²SCAN missed 22 measured heats of solution by 0.13 eV on average and up to 0.5, 32 changes of volume by 0.6 Å³ and up to 3.8, with transition metals' the worst, and 18 bindings with a vacancy by 0.07 eV and up to 0.2, and all three heats at saturation were 0.3 to 0.7 eV too high; no compound was checked."}, "notes": ["One atom of Sb took the place of one of Si or Hf in a supercell of 54 atoms that repeats every 9.8 Å, and the atoms were relaxed in the fixed cell. Each of three unlike sites was calculated.", "An element's sites are numbered in the order in which the structure lists them.", "The values leave out spin–orbit coupling."], "structure": {"cell": {"a": 3.655, "b": 14.587, "c": 3.642}, "sites": [["Hf", "4c", 0, 0.1058, 0.25], ["Si", "4c", 0, 0.4468, 0.25], ["Si", "4c", 0, 0.7498, 0.25]], "relaxed_in": "r²SCAN", "starting_structure": "a measured one from the Crystallography Open Database"}, "values": {"replaces": "Si", "site": ["Si", "4c", 0, 0.7498, 0.25], "heat_of_solution_from_its_element_eV": 1.19, "chemical_potential_of_the_replaced_atom_for_that_heat_from_its_element_eV": 0.0, "heat_of_solution_at_saturation_eV": 1.19, "change_of_volume_Å3_per_solute_atom": 10.1}, "ground_state": {"method": "r²SCAN", "program": "dft", "energy_above_hull_meV_per_atom": 10, "magnetic_order": "none"}, "notes_on_the_results": {"notes": ["Its heat of solution on Si2 is 1.19 eV, counted from rhombohedral Sb (space group R-3m). That is for the growth of the host that favours the solute most, with a chemical potential, counted from the element at 0 K, of 0.00 eV for Si, in equilibrium with elemental Si. The heat would be 1.98 eV on Si1 and 3.57 eV on Hf, in the growth that favours each. None of the compounds of Sb that were calculated would form first in that growth, so the heat at saturation is the same. The higher the heat at saturation, the less dissolves.", "With the Sb on Si2, relaxing moves the nearest atoms: 4 Si by 0.13 Å outwards; 4 Hf by 0.06 Å outwards. The Sb stays on the site, and as nearest neighbours has 4 Si at 2.71 Å and 4 Hf at 2.84 Å. By the cell's stress and the host's bulk modulus, each atom of Sb would swell the crystal by 10.1 Å³, or 63% of a mean atom's volume. For the fixed cell's strain, 0.03 eV has been taken off its energy there. For a large misfit, larger cells changed the heats by up to 0.2 eV in our three tests, and may change them by more. This state has no moments, and no run started with one on the solute.", "On Si1 the Sb would change the volume by +11.1 Å³, and has 2 Si at 2.64 Å and 6 Hf at 2.77 to 3.04 Å. On Hf it would change the volume by +14.2 Å³, and has 10 Si at 2.64 to 3.38 Å.", "No site between the atoms was calculated. Each cell was relaxed again after the Sb had been pushed 0.3 Å off its place, so that no symmetry could hold it. That gained no more than 0.02 eV. A lower form may still have been missed. Zero-point motion and the entropy of vibrations are left out."]}, "run_times": {"this_property": ["Choice of a supercell: 4 s on 16 vCPUs (AMD EPYC).", "r²SCAN single point (6 atoms, 1,620 k-points): 50 s on 4 vCPUs (Intel Xeon 6975P-C).", "r²SCAN single point, 5 runs: from 24 s (6 atoms, 1,620 k-points) to 4.9 min (54 atoms, 180 k-points) on 16 vCPUs (AMD EPYC), summing to 15 min.", "r²SCAN relaxation in a fixed cell, 9 runs (54 atoms, 3×3×3 k-mesh): from 53 s (4 steps) to 1.9 min (8 steps) on 16 vCPUs (AMD EPYC), summing to 11 min.", "Together these used 6.9 vCPU-hours.", "Its runs, timed or not, include those on the perfect crystal, but not any shared ones behind its elements' energies and its competing phases."]}}